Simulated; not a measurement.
{"formula": "KSb3O4Br2", "space_group": "Amm2", "property": "electric field gradients and quadrupole couplings", "method": {"name": "r²SCAN", "program": "dft", "known_error": "In our tests on 74 crystals, 83 quadrupole couplings of various elements lay typically 10% from the measured ones, and within 25% four times in five, though small ones can be far off."}, "notes": ["The gradients are for atoms at rest. Vzz is the tensor's principal value of largest size. A coupling is the size of eQVzz/h, for the isotope's tabulated quadrupole moment Q (Stone, IAEA, INDC(NDS)-0833, 2021). A site's number counts its element's sites in the structure's order.", "Spin–orbit coupling is left out, which can move the gradients at and beside Sb. In our tests it moved some heavy elements' by next to nothing, and Bi's in Bi₂Se₃ by over half.", "The remaining notes are on the crystal's structure and ground state.", "The gap in r²SCAN is typically 20 to 30% too narrow, by our tests."], "values": {"sites": {"K": {"Vzz_1e21_V_per_m2": 1.07, "asymmetry": 0.79, "isotope": "39K", "quadrupole_coupling_size_MHz": 1.56, "highest_NQR_line_MHz": 0.859}, "Sb1": {"Vzz_1e21_V_per_m2": -17.2, "asymmetry": 0.33, "isotope": "121Sb", "quadrupole_coupling_size_MHz": 225, "highest_NQR_line_MHz": 66.2}, "Sb2": {"Vzz_1e21_V_per_m2": -30.8, "asymmetry": 0.0, "isotope": "121Sb", "quadrupole_coupling_size_MHz": 404, "highest_NQR_line_MHz": 121}, "Sb3": {"Vzz_1e21_V_per_m2": -14.4, "asymmetry": 0.37, "isotope": "121Sb", "quadrupole_coupling_size_MHz": 189, "highest_NQR_line_MHz": 55.2}, "O": {"Vzz_1e21_V_per_m2": -8.26, "asymmetry": 0.23, "isotope": "17O", "quadrupole_coupling_size_MHz": 5.11, "highest_NQR_line_MHz": 1.52}, "Br1": {"Vzz_1e21_V_per_m2": 5.91, "asymmetry": 0.06, "Vzz_axis": "along c", "isotope": "79Br", "quadrupole_coupling_size_MHz": 44.1, "highest_NQR_line_MHz": 22.1}, "Br2": {"Vzz_1e21_V_per_m2": 6.04, "asymmetry": 0.16, "Vzz_axis": "along c", "isotope": "79Br", "quadrupole_coupling_size_MHz": 45.1, "highest_NQR_line_MHz": 22.6}}}, "structure": {"cell": {"a": 5.447, "b": 5.443, "c": 13.225}, "sites": [["K", "2a", 0, 0, 0], ["Sb", "2a", 0, 0, 0.284], ["Sb", "2b", 0.5, 0, 0.4389], ["Sb", "2b", 0.5, 0, 0.7815], ["O", "8f", 0.2633, 0.236, 0.3601], ["Br", "2a", 0, 0, 0.6387], ["Br", "2b", 0.5, 0, 0.1234]], "relaxed_in": "r²SCAN", "starting_structure": "a calculated one, made by putting other elements into a structure from the Materials Project or the Crystallography Open Database and relaxing it with the learned potential PET-OMat"}, "ground_state": {"method": "r²SCAN", "program": "dft", "energy_above_hull_meV_per_atom": 54, "magnetic_order": "none"}, "notes_on_the_results": {"notes": ["By Löwdin's projections, Br1's p orbital along the axis of Vzz holds 1.84 electrons, and the two across it 1.86 each on average; Br2's p orbital along the axis of Vzz holds 1.86 electrons, and the two across it 1.88 each on average. These counts move charge from anions to cations, so they compare only between sites with like neighbours, and to about 0.03 electron. In our tests an imbalance of under 0.2 electron followed the gradient poorly."]}, "run_times": {"this_property": ["r²SCAN single point with electric field gradients (10 atoms, 200 k-points): 27 s on 4 vCPUs (Intel Xeon).", "r²SCAN single point (10 atoms, 200 k-points): 30 s on 4 vCPUs (Intel Xeon).", "Together these used 3.8 vCPU-minutes."]}}